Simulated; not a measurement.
{"formula": "Cs2PaI2Cl4", "space_group": "I4/mmm", "property": "relaxed structure and formation energy", "method": {"name": "r²SCAN+rVV10", "program": "dft", "known_error": "On compounds of Pa to Cm in our tests, with or without rVV10, it missed over 50 measured formation enthalpies by 0.07 to 0.08 eV per atom and 147 volumes by 2.2% on average. Its competing phases and elements may have used any of our builds. Put on one zero, their energies agreed within 0.13 meV per atom in nine of ten, but about one magnetic run in fifty ended in another state."}, "notes": ["A learned potential took the relaxation's first steps, and DFT finished it. No distortion of lower symmetry was looked for, except any that an order of spins or orbitals brings, so the crystal may be unstable against one.", "The values with spin–orbit coupling rest on a further run, with no atom moved and the spins started along c. All the others leave it out. With Pa to Cm we haven't tested the coupling's effect on the formation energy against measurement, and it can differ much between functionals and between programs.", "The hull is built from a list of measured and predicted phases of these elements, in the same method. Most of those were relaxed by a learned potential and then loosely by DFT, which in a few left the potential's cell as it was.", "In our tests the cohesive energies of Th to Cm missed by up to 1 eV per atom.", "The formation energy is relative to bcc Cs, tetragonal Pa, solid I₂ and Cl₂ molecules.", "Our list of phases has no other structure of this formula, so none was compared.", "Few compounds of Pa have been made, so a missing competing phase is likelier than usual.", "A partly filled 5f shell has several states in r²SCAN, and a calculation can end in one that is up to 0.1 eV per atom above the lowest, with another gap and another ranking of the magnetic orders.", "The moments on protactinium are the spins alone, without the orbital moment, which opposes the spin and is usually as large or larger. The real moments on protactinium, and their order, may be quite different, or they may vanish.", "Protactinium has no stable isotope, so this crystal is radioactive.", "With spin–orbit coupling a gap in r²SCAN+rVV10 is usually too narrow, so it needn't be nearer the real one than the gap without.", "r²SCAN+rVV10 can choose the wrong magnetic order, or give one to a crystal that really has none."], "caution": "Some of these results are doubtful; see the notes after them.", "values": {"formation_energy_eV_per_atom": -2.109, "energy_above_hull_meV_per_atom": 19, "cohesive_energy_eV_per_atom": 3.95, "band_gap_eV": 1.2, "gap_is_direct": true, "least_direct_gap_eV": 1.2, "density_g_per_cm3": 4.35, "volume_Å3_per_atom": 37.88, "magnetic_order": "ferromagnetic", "kind_of_order_is_decided_in_this_method": false, "net_moment_μB_per_formula_unit": 1.0, "formation_energy_with_spin_orbit_eV_per_atom": -2.103, "band_gap_with_spin_orbit_eV": 1.05, "dimensions_of_bonding": 3, "is_polar": false, "nearest_neighbours_Å": {"Pa–Cl": 2.63, "Pa–I": 3.04, "Cs–Cl": 3.91}, "neighbours": {"Cs": "8 Cl at 3.91 Å and 4 I at 3.96 Å [CsCl₈I₄ cuboctahedron]", "Pa": "4 Cl at 2.63 Å and 2 I at 3.04 Å [PaCl₄I₂ octahedron]", "I": "1 Pa at 3.04 Å and 4 Cs at 3.96 Å", "Cl": "1 Pa at 2.63 Å and 4 Cs at 3.91 Å"}, "lowest_mixture_of_other_formulas": [{"formula": "Cs2PaCl6", "space_group": "P-3m1", "share_of_atoms": 0.667, "formation_energy_eV_per_atom": -2.435, "structure_is_by_analogy": true}, {"formula": "Cs2PaI6", "space_group": "Fm-3m", "share_of_atoms": 0.333, "formation_energy_eV_per_atom": -1.514, "structure_is_from": "OQMD"}], "energy_above_that_mixture_meV_per_atom": 19}, "structure": {"cell": {"a": 7.899, "c": 10.928}, "sites": [["Cs", "4d", 0, 0.5, 0.25], ["Pa", "2a", 0, 0, 0], ["I", "4e", 0, 0, 0.2782], ["Cl", "8h", 0.2354, 0.2354, 0]], "relaxed_in": "r²SCAN+rVV10", "before_relaxation": {"source": "a calculated one from the Alexandria database", "space_group": "I4/mmm", "cell": {"a": 8.174, "c": 11.489}, "sites": [["Cs", "4d", 0, 0.5, 0.25], ["Pa", "2a", 0, 0, 0], ["I", "4e", 0, 0, 0.2677], ["Cl", "8h", 0.2279, 0.2279, 0]]}}, "notes_on_the_results": {"notes": ["Another state ties with parallel spins, which are shown by convention.", "The magnetic order is undecided, since the lowest states are too close to rank with confidence. The spins lie 7.8 Å or more apart and hardly couple, so they would be paramagnetic at all but the lowest temperatures.", "The band gap is direct, at the zone-boundary point k = (0.5, 0, 0.5). Both edges of the gap belong to the majority spin. The valence bands are as high at the zone-boundary point k = (0.5, 0.5, 0.5), to within 0.01 eV. r²SCAN puts the filled 5f levels of protactinium too high and the empty ones too low, so the real gap may be much wider than r²SCAN's, as it was by 1.5 to 2 eV in our tests of three dioxides. Here k is in the reciprocal axes of the conventional cell."]}, "run_times": {"relaxation_and_ground_state": ["The learned potential PET-MAD, first guess at the structure, which DFT may not use (9 atoms): 11 s on 4 vCPUs (AMD EPYC).", "r²SCAN+rVV10 single point, 6 runs: from 9 s (9 atoms, 3×3×3 k-mesh, light settings) to 26 s (18 atoms, 16 k-points, spin-polarised, light settings) on 4 vCPUs (Intel Xeon), summing to 1.7 min.", "r²SCAN+rVV10 relaxation (9 atoms, 3×3×3 k-mesh, spin-polarised, 7 steps): 40 s on 4 vCPUs (Intel Xeon).", "r²SCAN+rVV10 relaxation, 3 runs (spin-polarised, 2 steps): from 8 s (9 atoms, 5×5×5 k-mesh) to 21 s (18 atoms, 64 k-points) on 16 vCPUs, summing to 39 s.", "r²SCAN+rVV10 single point with band energies, 2 runs (9 atoms, 128 k-points, spin-polarised): 8 s (bands at 29 k-points) and 12 s (bands at 27 k-points) on 16 vCPUs (AMD EPYC).", "r²SCAN+rVV10 single point with band energies (9 atoms, 16 k-points, bands at 13 k-points, spin-polarised): 25 s on 4 vCPUs (Intel Xeon).", "r²SCAN+rVV10+SOC single point with band energies, 2 runs (9 atoms, 16 k-points): 12 s (bands at 13 k-points) and 12 s (with a search for the band edges over many further k-points) on 16 vCPUs (AMD EPYC).", "Together these used 34 vCPU-minutes."]}}